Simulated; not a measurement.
{"formula": "ZnInRhO4", "space_group": "Imma", "property": "lattice thermal conductivity", "of": {"temperature_K": 300}, "method": {"name": "the phonons' Boltzmann equation with three-phonon, four-phonon and isotope scattering, and wave-like tunnelling between branches, on forces from r²SCAN", "program": "The DFT code, phono3py 4.13 and FourPhonon 1.3, with our own scripts for the force constants", "known_error": "In our test of r²SCAN near 300 K on 44 crystals that are bonded in three dimensions, it lay typically 13% above single crystals' measured values and 50% above polycrystals', and one in ten was off by a factor of 2."}, "notes": ["The conductivity is a mean over directions, for the perfect lattice as it is at 0 K, whether or not that survives to this temperature.", "The force constants were fitted to the forces in 100 randomly displaced supercells, with Born charges found by perturbation theory with r²SCAN.", "The strongest bonds set the cubic forces' share, which says little of a loosely held atom.", "The carriers' medians are weighted by the heat that each mode carries, and that of the free path needn't be the product of the other two. These medians follow whichever modes still carry the heat, so more scattering can raise them.", "Branches are counted from the lowest at each wavevector.", "The phonons' mesh has 490 wavevectors, and a listed mode's share of the heat is that of all its equivalent wavevectors together. The modes nearest Γ also stand for the longer waves that the mesh misses, so their shares, and those of the lowest frequencies, depend on the mesh.", "Tunnelling between branches is in the conductivity, and is left out of the shares of the heat and of the medians.", "The grains' walls are taken to scatter every phonon. The values by axis within one grain include tunnelling.", "The crystal is taken as perfectly ordered, and any mixing of its elements on one kind of site, as in a solid solution, would usually lower the conductivity, and greatly if their masses differ widely.", "An element's sites are numbered in the order in which the structure lists them.", "Wavevectors q are in the reciprocal axes of the conventional cell.", "The remaining notes are on the crystal's structure and ground state.", "The gap of an oxide of Zn, Cd, In or tetravalent Sn in r²SCAN is often half the real one."], "structure": {"cell": {"a": 6.138, "b": 6.215, "c": 8.686}, "sites": [["Zn", "4e", 0, 0.25, 0.6192], ["In", "4a", 0, 0, 0], ["Rh", "4c", 0.25, 0.25, 0.25], ["O", "8h", 0, 0.0243, 0.2501], ["O", "8i", 0.2402, 0.25, 0.0122]], "relaxed_in": "r²SCAN", "starting_structure": "a calculated one from the Alexandria database"}, "values": {"conductivity_W_per_m_K": 22, "conductivity_by_axis_W_per_m_K": {"a": 25, "b": 20, "c": 20}, "isotopically_pure_conductivity_W_per_m_K": 22, "conductivity_in_100_nm_grains_W_per_m_K": 9.6, "conductivity_by_axis_within_one_100_nm_grain_W_per_m_K": {"a": 11, "b": 9.3, "c": 8.3}, "frequency_below_which_heat_is_carried_in_100_nm_grains_cm-1": {"50%": 87, "90%": 218}, "percent_of_heat_by_the_lowest_three_branches_in_100_nm_grains": 61, "lattice_thermal_diffusivity_mm2_per_s": 8.0, "isochoric_heat_capacity_MJ_per_m3_K": 2.7, "heat_carriers": {"median_free_path_nm": 140, "median_speed_km_per_s": 2.8, "median_lifetime_ps": 43, "percent_of_heat_capacity_that_carries_half_the_heat": 0.88}, "frequency_below_which_heat_is_carried_cm-1": {"50%": 57, "90%": 171}, "percent_of_heat_by_frequency_cm-1": {"0 to 25": 15, "25 to 50": 27, "50 to 75": 23, "75 to 100": 13, "100 to 125": 4, "125 to 150": 4, "150 to 175": 3, "175 to 200": 3, "200 to 225": 2, "over 225": 4}, "percent_of_heat_by_branch": {"1": 33, "2": 33, "3": 15, "4": 2, "5": 3, "6": 1, "7 to 42": 14}, "modes_that_carry_the_most_heat": [{"branch": 2, "at": "q = (1/7, 0, 0)", "equivalent_wavevectors": 2, "frequency_cm-1": 23, "speed_km_per_s": 3.0, "lifetime_ps": 450, "percent_of_heat": 3.5}, {"branch": 1, "at": "q = (0, 0, 1/5)", "equivalent_wavevectors": 2, "frequency_cm-1": 22, "speed_km_per_s": 2.9, "lifetime_ps": 450, "percent_of_heat": 3.3}, {"branch": 2, "at": "q = (1/7, 1/7, 1/5)", "equivalent_wavevectors": 8, "frequency_cm-1": 42, "speed_km_per_s": 3.1, "lifetime_ps": 100, "percent_of_heat": 2.6}, {"branch": 1, "at": "q = (0, 1/7, 0)", "equivalent_wavevectors": 2, "frequency_cm-1": 21, "speed_km_per_s": 2.7, "lifetime_ps": 400, "percent_of_heat": 2.5}, {"branch": 2, "at": "q = (1/7, 1/7, 0)", "equivalent_wavevectors": 4, "frequency_cm-1": 36, "speed_km_per_s": 3.2, "lifetime_ps": 160, "percent_of_heat": 2.5}, {"branch": 1, "at": "q = (1/7, 0, 0)", "equivalent_wavevectors": 2, "frequency_cm-1": 21, "speed_km_per_s": 2.8, "lifetime_ps": 310, "percent_of_heat": 2.2}, {"branch": 1, "at": "q = (0, 1/7, 1/5)", "equivalent_wavevectors": 4, "frequency_cm-1": 30, "speed_km_per_s": 2.7, "lifetime_ps": 190, "percent_of_heat": 2.1}, {"branch": 3, "at": "q = (1/7, 0, 0)", "equivalent_wavevectors": 2, "frequency_cm-1": 48, "speed_km_per_s": 6.0, "lifetime_ps": 64, "percent_of_heat": 2.0}], "heat_capacity_weighted_anharmonic_linewidth_percent_of_frequency": 0.81, "cubic_forces_at_classical_thermal_displacements_percent_of_harmonic": 16, "four_phonon_percent_of_heat_carrying_phonons_scattering": 5, "tunnelling_percent_of_conductivity": 1}, "ground_state": {"method": "r²SCAN", "program": "dft", "energy_above_hull_meV_per_atom": 30, "magnetic_order": "none"}, "notes_on_the_results": {"notes": ["The conductivity would be 6% higher without four-phonon scattering, and unchanged in the relaxation-time approximation.", "Our own correction for the longest sound waves, which phono3py's mesh samples poorly, gives 16% of the conductivity.", "By the fitted force constants, the lowest optical mode at Γ is 106 cm⁻¹, with 75% of its kinetic energy on In and 15% on Rh; and the lowest mode of the waves that double the cell, at q = (1/2, 0, 1/2), is 74 cm⁻¹, moving the atoms mostly along b, with 72% of its kinetic energy on In, 14% on O (11% on O2) and 11% on Zn. A mode can be low because its atoms are heavy, so these shares needn't show which atom is held most loosely.", "A separate calculation of its harmonic spectrum, by frozen waves, found no imaginary mode at its own wavevectors."]}, "run_times": {"this_property": ["Drawing of randomly displaced supercells: 3 s on 4 vCPUs (AMD EPYC).", "r²SCAN single point, 90 runs: from 9 s (56 atoms, 9 k-points) to 35 s (70 atoms, 3×3×3 k-mesh) on 16 vCPUs (AMD EPYC), summing to 21 min.", "r²SCAN single point, 14 runs (42 atoms, 12 k-points): 20 to 27 s each on 4 vCPUs (AMD EPYC), summing to 5.6 min.", "r²SCAN DFPT permittivity and Born charges with their ground state (14 atoms, 5×5×5 k-mesh, further k-points of its own for the field's response): 53 s on 16 vCPUs (AMD EPYC).", "phono3py and FourPhonon, phonon Boltzmann transport with three-phonon scattering and randomly sampled four-phonon processes, after a fit of force constants to given forces (14 atoms, 490 three-phonon q-points): 3.1 min on 16 vCPUs (Intel Xeon).", "Together these used 6.9 vCPU-hours."]}}